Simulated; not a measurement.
{"material": "amorphous Y₅₃Lu₂₇Hf₂₀ oxide", "nominal_atomic_percent": {"Hf": 7.69, "Lu": 10.38, "O": 61.54, "Y": 20.38}, "how_its_cells_were_made": "The learned potential PET-MAD-S 1.6 cooled 6 melts of about 100 atoms (starting temperature 4200 to 4500 K) at 93 to 290 K/ps, with its pressure corrected to DFT's, to 45% of their starting temperature, and then to 300 K in a few ps. VASP, in r²SCAN+rVV10 without spin, then relaxed each glass's atoms and volume at 0 K. Springs kept the hot anions from pairing. So fast a quench leaves more disorder than a real glass has, and the composition may really crystallise or unmix.", "cell": "Number 2 of 6. One cell's values scatter about the glass's.", "atoms_in_the_cell": {"Hf": 7, "Lu": 11, "O": 62, "Y": 21}, "structure": {"method": "A learned potential's quench, last relaxed in r²SCAN+rVV10 by our DFT code.", "cubic_cell_side_angstrom": 11.195, "positions_angstrom": {"Hf": [[9.3, 1.06, 5.94], [1.43, 7.79, 9.07], [10.74, 5.28, 9.47], [3.74, 10.47, 3.73], [10.89, 5.88, 2.28], [5.89, 7.87, 3.78], [6.24, 8.77, 0.42]], "Lu": [[5.2, 5.05, 2.07], [8.39, 5.73, 4.67], [7.15, 9.07, 6.34], [1.4, 8.59, 3.66], [2.36, 5.33, 4.54], [0.33, 0.48, 3.17], [7.58, 6.9, 8.58], [11.18, 2.0, 8.98], [3.5, 7.95, 6.3], [4.29, 2.18, 8.7], [7.98, 3.64, 8.29]], "O": [[7.77, 1.92, 7.02], [10.62, 5.81, 4.48], [6.9, 4.1, 1.23], [3.52, 4.1, 9.4], [7.02, 9.21, 2.3], [10.52, 10.27, 1.87], [4.71, 0.34, 2.26], [4.9, 3.09, 6.81], [5.99, 5.52, 8.39], [4.49, 8.46, 10.72], [3.3, 9.99, 7.0], [10.19, 3.81, 8.09], [5.47, 0.4, 7.88], [7.78, 5.17, 6.59], [6.21, 2.12, 3.83], [8.61, 11.14, 4.36], [0.53, 1.0, 10.82], [8.35, 10.66, 7.12], [4.15, 3.13, 1.24], [10.56, 5.28, 0.38], [9.12, 4.84, 2.69], [10.76, 0.46, 7.44], [3.73, 0.93, 4.96], [6.32, 2.39, 9.6], [0.73, 6.06, 7.91], [0.0, 1.34, 5.06], [1.88, 6.35, 10.43], [6.34, 10.56, 10.7], [10.56, 7.51, 9.63], [7.22, 7.32, 10.76], [9.4, 10.13, 10.33], [7.62, 1.21, 1.38], [0.94, 7.45, 1.91], [6.36, 8.73, 8.28], [1.79, 10.5, 4.42], [5.75, 10.08, 4.65], [2.12, 1.93, 7.9], [9.0, 2.93, 4.87], [1.74, 7.26, 5.22], [9.09, 1.81, 9.72], [2.03, 1.33, 2.34], [6.42, 5.83, 3.81], [0.91, 3.83, 9.77], [1.56, 9.16, 10.62], [1.49, 3.77, 5.51], [1.25, 4.63, 2.64], [7.87, 7.89, 4.57], [8.66, 5.29, 9.64], [3.35, 7.75, 8.46], [9.43, 7.42, 1.76], [3.8, 8.41, 4.04], [3.41, 5.65, 6.52], [10.21, 2.04, 2.39], [3.88, 0.71, 10.32], [8.94, 7.93, 7.19], [2.66, 9.68, 2.05], [4.12, 4.48, 3.85], [5.54, 7.46, 5.82], [10.73, 8.8, 4.6], [3.89, 5.72, 0.56], [0.67, 8.88, 7.5], [5.23, 7.42, 1.9]], "Y": [[2.04, 4.19, 7.61], [10.93, 7.28, 6.2], [9.98, 9.67, 8.27], [10.65, 8.67, 0.3], [9.14, 9.1, 3.27], [1.75, 0.27, 6.46], [5.66, 1.71, 0.37], [7.43, 0.48, 8.98], [4.35, 6.12, 9.6], [8.1, 2.89, 2.79], [6.77, 0.09, 3.05], [3.78, 2.37, 3.26], [5.75, 1.37, 5.94], [2.3, 0.08, 0.45], [10.98, 3.39, 4.2], [2.95, 7.75, 0.89], [4.52, 9.87, 8.9], [2.33, 4.22, 0.2], [5.5, 5.11, 6.14], [9.67, 0.82, 0.43], [8.31, 5.65, 0.6]]}}, "density": {"method": "The volume that VASP's r²SCAN+rVV10 gave after the learned potential's quench.", "known_error": "It was 4% from the measured density (root mean square) in 45 oxide glasses and dense films.", "g_per_cm3": 7.14}, "thermal_conductivity": {"method": "Calculated by the harmonic theory of Allen and Feldman, in r²SCAN+rVV10 without spin, by our plane-wave PAW DFT code. That relaxed the cell's atoms again at its volume, to 0.003 eV/Å, and found its force constants by perturbation theory, at 500 eV and Γ. They were interpolated to 4×4×4 wavevectors, with the long-ranged forces of the Born charges. A mode's diffusivity sums its couplings to the others by the heat flux, and we gave that sum's delta function a Gaussian's standard deviation of 1 meV, which is four spacings of the lower half of the modes. The modes have Bose–Einstein statistics, and the structure is frozen at every temperature. Anharmonicity, the long free paths of sound waves, any electrons' heat and a film's interfaces are left out.", "known_error": "It usually reads low, and it failed its check on films. For about 55 bulk oxide glasses at room temperature, it gave a median 0.8 of the measured value, and 0.65 to 1.1 for eight in ten. About a quarter of those were measured as diffusivities, which we multiplied by our own heat capacities. For 19 oxide and nitride films the median was 0.8 too, but that range was 0.5 to 1.6, and it predicted the changes between one laboratory's films no better than assuming none. In–Zn and In–Ga–Zn oxides read 0.45 to 0.75, and no oxide of Hf or Zr could be checked. Other temperatures are nearly unchecked, and the cold values can be much lower still, as Si₃N₄'s was at 100 K.", "at_300_k_w_per_m_k": 0.795, "along_x_y_and_z_at_300_k_w_per_m_k": [0.812, 0.775, 0.797], "by_temperature_w_per_m_k": {"100 K": 0.42, "150 K": 0.57, "200 K": 0.675, "250 K": 0.746, "300 K": 0.795, "400 K": 0.852, "500 K": 0.883, "600 K": 0.901}}, "dielectric_response": {"method": "Perturbation theory in r²SCAN+rVV10 by our DFT code, on a shifted 2×2×2 mesh, with the ions' part from the harmonic modes at Γ. One soft mode can dominate that part in a cell.", "known_error": "These weren't themselves checked against measurements. In 356 oxide cells both constants were a median 2% above those of a method in VASP, whose static constant erred by about 25% against measured oxides. That one was 1.6 to 1.8 times too high for five of nine films with much La or Zr, and only 0.4 to 0.6 of the four highest measured constants, those of Nb₂O₅, SrTa₂O₆, LaLuO₃ and a bismuth borate.", "electronic_dielectric_constant": 4.03, "static_dielectric_constant": 21.5, "mean_born_charges_e": {"Hf": 4.6, "Lu": 3.59, "O": -2.43, "Y": 3.77}}, "notes_on_the_results": {"remarks": ["1 of the 6 melts showed Bragg peaks at first, and ended amorphous only when cooled again, faster."]}, "run_times": ["r²SCAN+rVV10 relaxation, perturbation theory with a field and Allen–Feldman sums in our DFT code (101 atoms): 938 s on 16 vCPUs (AMD EPYC)."]}